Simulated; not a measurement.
{"formula": "Ba5Ho8Mn4O21", "space_group": "I4/m", "property": "band gap and magnetic moments under pressure", "method": {"name": "r²SCAN+U (U = 1.7 eV on Mn), from cells of slightly less and more volume with the shape and atoms relaxed, at 0 K", "program": "our DFT code", "known_error": "In our tests of r²SCAN on nine mostly stiff crystals without moments, the gap's dE/d ln V was on average 1.0 eV from the measured one and its dE/dP 7 meV per GPa, though a soft crystal's error per GPa can be many times that, and those tests say nothing of a magnet's slopes; none of those tests used our PAW files with 4f in the core."}, "notes": ["With 4f held in the core, the band edges are those of the other electrons, and the real crystal may have a 4f level between them.", "The remaining notes are on the crystal's structure and ground state.", "Ho is calculated as trivalent, with its 4f electrons held in the core, so their moment and levels are left out. Its PAW file is pslibrary's, regenerated with an added f projector that was set by agreement with VASP.", "In our tests on oxides of divalent Mn or Ni, the gap in r²SCAN with a U was mostly too narrow, by up to 1.8 eV.", "r²SCAN+U can choose the wrong magnetic order, or give one to a crystal that really has none."], "caution": "The crystal's structure or ground state is in some doubt; see the notes after the results.", "structure": {"cell": {"a": 13.805, "c": 5.724}, "sites": [["Ba", "2a", 0, 0, 0], ["Ba", "8h", 0.1396, 0.4649, 0], ["Ho", "8h", 0.1699, 0.7521, 0], ["Ho", "8h", 0.3583, 0.5887, 0], ["Mn", "8h", 0.04, 0.2485, 0], ["O", "2b", 0, 0, 0.5], ["O", "8h", 0.0395, 0.6278, 0], ["O", "16i", 0.0489, 0.8227, 0.252], ["O", "16i", 0.1493, 0.2568, 0.2513]], "relaxed_in": "r²SCAN+U (U = 1.7 eV on Mn)", "starting_structure": "a measured one from the Crystallography Open Database"}, "values": {"gap_slope_with_pressure_meV_per_GPa": -29.5, "gap_slope_with_log_volume_eV": 3.77, "least_direct_gap_slope_with_log_volume_eV": 3.79, "log_moment_slope_with_log_volume": 0.05, "hydrostatic_bulk_modulus_GPa": 127}, "ground_state": {"method": "r²SCAN+U", "program": "our DFT code", "energy_above_hull_meV_per_atom": 0, "band_gap_eV": 2.41, "magnetic_order_without_4f_moments": "antiferromagnetic"}, "notes_on_the_results": {"notes": ["With 2% less and more volume (steps of 0.02 in ln V), and the shape and atoms relaxed, in the same magnetic order, the pressure changes by +2.67 and −2.43 GPa, which is a bulk modulus of 127 GPa. Each 1% of volume changes a by 0.36% and c by 0.28%.", "The r²SCAN+U gap changes by −76 meV when squeezed and by +75 meV when stretched, so dE/d ln V is 3.77 eV and dE/dP is −29.5 meV per GPa.", "The least direct gap changes by −76 meV when squeezed and by +75 meV when stretched, so its dE/d ln V is 3.79 eV and its dE/dP is −29.7 meV per GPa.", "The integral of the spin density's size, which is 0.52 μB per atom, changes by −0.11% when squeezed and by +0.10% when stretched, so d ln m/d ln V is 0.05.", "The remaining notes are on the crystal's structure and ground state.", "In rougher runs, whose k-points may differ, another magnetic order lies only 2.2 meV per Mn above the one that is given, and has a gap in r²SCAN+U that is about 0.3 eV narrower."]}, "run_times": {"this_property": ["Our DFT code, r²SCAN+U relaxation in a fixed cell, 9 runs (76 atoms, 48 k-points, spin-polarised): from 4.8 min (2 steps) to 10 min (5 steps) on 16 vCPUs (AMD EPYC), summing to 72 min.", "Our DFT code, r²SCAN+U single point with band energies, 3 runs (76 atoms, 48 k-points, bands at 43 k-points, spin-polarised): 3.7 to 4.3 min each on 16 vCPUs (AMD EPYC), summing to 12 min.", "Together these used 23 vCPU-hours."]}}